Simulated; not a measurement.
{"formula": "SeO2", "space_group": "P4_2/mbc", "property": "relaxed structure and ground state", "method": {"name": "LAK", "program": "VASP 6.6.1", "in_general": "The crystal is relaxed with density functional theory in VASP, a plane-wave PAW code, using LAK, a meta-GGA functional, with spin. DFT starts from a learned potential's guess (PET-MAD or PET-OMat) where that lies near the starting structure, and from the starting structure too where the guess goes far. A few collinear magnetic orders are tried wherever a moment survives, and the relaxation keeps the starting symmetry unless such an order lowers it. All this is at 0 K, for perfectly ordered crystals, without zero-point energy, spin–orbit coupling, a Hubbard U or long-range dispersion forces. VASP gives the energies, forces and stresses, and our own optimiser moves the atoms and the cell, with the stress corrected for the finite cutoff."}, "values": {"volume_Å3_per_atom": 15.48, "density_g_per_cm3": 3.97, "formation_energy_eV_per_atom": -0.737, "band_gap_eV": 4.11, "least_direct_gap_eV": 4.49, "magnetic_order": "none"}, "structure": {"cell": {"a": 8.51, "c": 5.129}, "sites": [["Se", "8h", 0.1366, 0.2074, 0], ["O", "8g", 0.3582, 0.8582, 0.25], ["O", "8h", 0.0525, 0.8245, 0]], "relaxed_in": "LAK", "starting_structure": "a measured one from the Crystallography Open Database", "before_relaxation": {"space_group": "P4_2/mbc", "cell": {"a": 8.362, "c": 5.061}, "sites": [["Se", "8h", 0.1337, 0.2102, 0], ["O", "8g", 0.362, 0.862, 0.25], ["O", "8h", 0.0571, 0.8249, 0]]}}, "measured": ["Measured at 286 K: a = 8.362 Å and c = 5.061 Å (Ståhl et al., Zeitschrift für Kristallographie 202, 99, 1992; COD 9008418). The relaxed volume is 5.0% larger. In the measured cell, the relaxed fractional coordinates put every atom within 0.05 Å of its measured place."], "notes_on_the_results": {"notes": ["Relaxed SeO₂: space group P4_2/mbc, 24 atoms in the primitive cell, 15.48 Å³ per atom, 3.97 g/cm³", "Neighbours: Se has 3 O (1 at 1.63 and 2 at 1.81 Å) [SeO₃ trigonal pyramid]. O1 has 2 Se at 1.81 Å (122° apart). O2 has 1 Se at 1.63 Å.", "The strongest bonds, judged by their lengths, form chains, and the shortest contact between those is Se–O at 2.83 Å.", "Formation energy: −0.737 eV per atom, from trigonal Se (space group P3_121) and O₂ molecules.", "Magnetism: no moments survive from a start with parallel spins.", "Band gap (LAK): 4.11 eV, indirect, from Z to M. The least direct gap is 4.49 eV, at Z."]}, "run_times": {"this_calculation": ["VASP, LAK single point (24 atoms, 16 k-points, spin-polarised, light settings): 9.2 min on 4 vCPUs (AMD EPYC).", "The learned potential PET-OMat, finite-difference Hessian to precondition DFT's relaxation, 2 runs (24 atoms): 10 s each on 4 vCPUs (AMD EPYC).", "VASP, LAK relaxation, 2 runs (24 atoms): 5.6 min (16 k-points, 5 steps) and 6.6 min (54 k-points, 3 steps) on 16 vCPUs.", "VASP, LAK single point with band energies (24 atoms, 24 k-points, bands at 54 k-points): 25 min on 4 vCPUs (AMD EPYC).", "Together these used 5.6 vCPU-hours."]}}